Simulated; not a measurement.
{"formula": "In6Se7", "space_group": "P2_1/m", "property": "doping limits", "method": {"name": "r²SCAN+rVV10 supercells of the charged native defects, at one k-point, corrected for their size, and set against HSE06's band edges", "program": "VASP 6.6.1, with our DFT code for the band edges and the permittivity, and pydefect 0.10.1 for the correction", "known_error": "Where two crystals' limits differed by 0.75 eV or more, the one with the lower value had reached the higher measured carrier density in 26 of 26 p-type pairs, mostly against three oxides, and 36 of 47 n-type ones, and in wide gaps the limits can be too hopeful by 0.7 eV or more."}, "notes": ["A limit is the Fermi level at which the first of these native defects costs nothing, and says nothing of whether a dopant dissolves or is shallow."], "caution": "The crystal's structure or ground state is in some doubt; see the notes after the results.", "values": {"host_band_gap_eV": 0.31, "p_type_limit_above_valence_band_eV": -0.29, "n_type_limit_below_conduction_band_eV": 0.27, "growth_for_these_limits": "the only one that competing phases leave"}, "structure": {"cell": {"a": 9.465, "b": 4.065, "c": 17.705, "beta": 100.79}, "sites": [["In", "2e", 0.0172, 0.25, 0.1048], ["In", "2e", 0.0679, 0.25, 0.6253], ["In", "2e", 0.328, 0.25, 0.967], ["In", "2e", 0.4709, 0.25, 0.7725], ["In", "2e", 0.6471, 0.25, 0.4529], ["In", "2e", 0.8187, 0.25, 0.6873], ["Se", "2e", 0.1218, 0.25, 0.8412], ["Se", "2e", 0.1637, 0.25, 0.4938], ["Se", "2e", 0.2429, 0.25, 0.2262], ["Se", "2e", 0.5307, 0.25, 0.0933], ["Se", "2e", 0.5559, 0.25, 0.5926], ["Se", "2e", 0.7539, 0.25, 0.3192], ["Se", "2e", 0.8303, 0.25, 0.9674]], "relaxed_in": "r²SCAN+rVV10", "starting_structure": "a calculated one from the Materials Project"}, "ground_state": {"method": "r²SCAN+rVV10", "program": "our DFT code", "energy_above_hull_meV_per_atom": 16, "magnetic_order": "none"}, "notes_on_the_results": {"notes": ["The limits are from vacancies of In and Se; the vacancy of a whole In₂ group; interstitial In and Se; the antisites In on Se and Se on In. Of the sites of In and Se, only three each were calculated. Net charges are in brackets, with any spin. The elements' usual charges are no guide here, so each is taken with its electrons paired at growing charges of both signs, up to one that is too great for it, and beyond 4 only as far as its ions' full charges lead. Unpaired electrons are tried where one of those states has a level for them. A listed state needn't be the defect's stable one anywhere in the gap, and at a high charge may include carriers that the host traps beside it. A defect that rebuilds its bonds in a way that wasn't calculated may cost less, which would make a limit too hopeful. No group was calculated as an interstitial. The supercell has 78 atoms, and its images lie 9.5 Å apart. There, at one mean-value k-point, away from Γ, VASP relaxed 134 defect structures with PBEsol, and then, with r²SCAN+rVV10, each defect's best at each charge that it held. A relaxation stops, often at its first step in the second functional, once it is predicted to gain under 4 meV more in the first or 8 meV in the second, and that gain is counted. One that runs out of steps may have up to 50 meV left. The size correction (after Kumagai and Oba) uses a static permittivity of 24 to 55 by axis, from our DFT code's perturbation theory with r²SCAN. That functional gives this crystal a direct gap of only 0.06 eV, so the permittivity is a rough one, from a coarse k-mesh that avoids the points of high symmetry.", "Aligned by the mean electrostatic potential, HSE06's valence-band top lies 0.14 eV below r²SCAN+rVV10's, and its conduction-band bottom 0.14 eV above r²SCAN+rVV10's, whose gap is 0.03 eV with the supercell's settings. Since its bands meet or nearly do, r²SCAN+rVV10's edges needn't be the same states as HSE06's, so whatever rests on them is rough. The chemical potentials are bounded by the crystal's competing phases, calculated in our DFT code with r²SCAN+rVV10 at 0 K. Any lower form of its own formula is ignored. These energies put the crystal 16 meV per atom above its competing phases of other formulas, which is within the functional's error, so it is taken as level with them, which narrows the chemical potentials' range or fixes them.", "p-type limit: −0.29 eV, counted from the valence-band top into the gap, and so inside the band. Only with the Fermi level there would the Se vacancy (4+) and interstitial In (3+) cost nothing. By HSE06's edges that is too near the edge to tell whether p-type doping is hindered. This is with chemical potentials, counted from the elements at 0 K, of −0.56 eV for In and −0.75 eV for Se, in equilibrium with solid InSe from the Materials Project and solid In₂Se₃ (structure by analogy). The limit depends on how stable solid In₂Se₃ really is, for which only a predicted structure was used.", "In that growth, with the Fermi level at the valence-band top, the formation energies, in the order in which the donors would pin it, are 1.16 eV for the Se vacancy (4+), 0.88 eV for interstitial In (3+), 1.29 eV for the In vacancy (3+), 0.90 eV for the Se vacancy (2+), 2.08 eV for interstitial Se (4+), 1.61 eV for In on Se (3+), 1.34 eV for interstitial Se (2+), 1.47 eV for the In vacancy (2+, spin 1/2), 2.26 eV for interstitial Se (3+, spin 1/2), 1.44 eV for interstitial In (+), 1.55 eV for the In vacancy (+), 1.75 eV for Se on In (+), 2.28 eV for In on Se (+) and 2.54 eV for the In₂ vacancy (+, spin 1/2). Where a defect costs more at a greater charge, by these energies it never takes that charge with the Fermi level in the gap. Around the Se vacancy (4+), one In atom nearby moves 1.1 Å, and then has 5 Se at 2.72 to 2.85 Å.", "n-type limit: 0.27 eV, counted from the conduction-band bottom into the gap. With the Fermi level there, the In vacancy (−) costs nothing. By HSE06's edges that is too near the edge to tell whether n-type doping is hindered. This is in the same growth.", "In that growth, with the Fermi level at the conduction-band bottom, the formation energies, in the order in which the acceptors would pin it, are −0.27 eV for the In vacancy (−), 0.83 eV for the In vacancy (3−), 1.57 eV for the In₂ vacancy (4−), 1.56 eV for the In₂ vacancy (2−), 4.39 eV for Se on In (5−), 2.72 eV for In on Se (3−), 3.34 eV for Se on In (3−), 2.38 eV for In on Se (2−, spin 1/2), 2.84 eV for the Se vacancy (2−), 2.96 eV for Se on In (2−, spin 1/2), 1.77 eV for Se on In (−), 2.04 eV for the In₂ vacancy (−, spin 1/2), 2.06 eV for In on Se (−), 2.38 eV for the Se vacancy (−, spin 1/2) and 2.91 eV for interstitial In (−). Where a defect costs more at a greater charge, by these energies it never takes that charge with the Fermi level in the gap. Around the In vacancy (−), one In atom nearby moves 3.7 Å, into the empty site (so that the vacancy is then on that atom's site), and then has 6 Se at 2.62 to 3.04 Å.", "The In₂ vacancy (2+), interstitial Se (+), In on Se (5+), In on Se (4+), Se on In (3+) and Se on In (2+) are left out, since each doesn't hold that charge here, and takes electrons from the valence band or from distant atoms. Interstitial In (2+), the Se vacancy (4−), the Se vacancy (3−), the In₂ vacancy (6−), the In₂ vacancy (5−), interstitial In (3−), interstitial In (2−), interstitial Se (2−), interstitial Se (−) and Se on In (4−) are left out, since each doesn't hold that charge here, and gives electrons to the conduction band or to distant atoms. Whether a defect holds a charge was tested only in PBEsol or r²SCAN, so a state that is left out might be held with the Fermi level between r²SCAN's band edge and HSE06's. The p-type limit lies beyond r²SCAN's own band edge, so such a state could pin the Fermi level sooner. A hole or an electron in a wide orbital that is made of a band's own states is taken to move with that band's edge from r²SCAN to HSE06. The formation energies above include that change, which is 0.27 eV for the In vacancy (+), 0.14 eV for the In vacancy (2+, spin 1/2), 0.14 eV for the In₂ vacancy (+, spin 1/2), 0.28 eV for interstitial In (+), 0.14 eV for interstitial Se (3+, spin 1/2), 0.57 eV for the Se vacancy (2−), 0.28 eV for the Se vacancy (−, spin 1/2), 0.14 eV for the In₂ vacancy (−, spin 1/2), 0.28 eV for interstitial In (−), 0.28 eV for In on Se (3−), 0.14 eV for In on Se (2−, spin 1/2), 0.28 eV for Se on In (3−), 0.57 eV for Se on In (5−) and 0.14 eV for Se on In (2−, spin 1/2).", "The remaining notes are on the crystal's structure and ground state.", "The ground state's bands, in r²SCAN+rVV10, touch or overlap only slightly, and that functional can close a real gap."]}, "run_times": {"this_property": ["Our DFT code, r²SCAN single point (26 atoms, 16 k-points): 12 s on 4 vCPUs (AMD EPYC 9R05).", "Our DFT code, r²SCAN single point (26 atoms, 60 k-points): 17 s on 16 vCPUs (AMD EPYC).", "Our DFT code, r²SCAN single point with band energies, 4 runs (26 atoms): from 14 s (36 k-points, bands at 22 k-points) to 46 s (36 k-points, bands at 113 k-points) on 16 vCPUs (AMD EPYC), summing to 98 s.", "Our DFT code, HSE06 single point with band energies, 2 runs (26 atoms, 18 k-points): 5.1 min (bands at 5 k-points) and 6.7 min (bands at 2 k-points) on 32 vCPUs (AMD EPYC).", "Our DFT code, r²SCAN DFPT permittivity and Born charges with their ground state (26 atoms, 18 k-points): 13 min on 16 vCPUs (AMD EPYC).", "Our DFT code, r²SCAN DFPT Γ-point phonons with their ground state (26 atoms, 18 k-points): 97 min on 16 vCPUs (AMD EPYC).", "pydefect, finite-size charge corrections, 164 runs: 2 to 4 s each on 4 vCPUs, summing to 7.6 min.", "Its runs, timed or not, include those on the perfect crystal, and any on an element, but not those behind its hull of competing phases."]}}